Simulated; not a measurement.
{"formula": "Tl2DyInI6", "space_group": "R3", "property": "Bader charges", "method": {"name": "r²SCAN+rVV10, with Bader's analysis of the density", "program": "our DFT code", "known_error": "In our tests on ten compounds of lanthanides with 4f in the core, our DFT code's charge on the lanthanide was 0.03 to 0.08 e higher than VASP's, and no other element's differed by more."}, "notes": ["A Bader charge is not an oxidation state: in a salt it's usually smaller, and in an alloy it also counts how the atoms share the space.", "Our own script averages the atoms' charges, and gives any maximum of the density on a bond between two like atoms of a non-metal or metalloid to those atoms.", "The values leave out spin–orbit coupling.", "The remaining notes are on the crystal's structure and ground state.", "Dy is calculated as trivalent, with its 4f electrons held in the core, so their moment and levels are left out. Its PAW file is pslibrary's, regenerated with an added f projector that was set by agreement with VASP.", "The gap in r²SCAN+rVV10 is usually too narrow, but the 4f levels that are left out, above all Pr's and Tb's, can really lie inside a wide gap, and make the real one narrower still.", "With spin–orbit coupling a gap in r²SCAN+rVV10 is usually too narrow, so it needn't be nearer the real one than the gap without.", "The ground state's values with spin–orbit coupling are our DFT code's without it, plus the changes that VASP finds in r²SCAN, since our DFT code can't add it with our PAW files that hold 4f electrons in the core."], "caution": "The crystal's structure or ground state is in some doubt; see the notes after the results.", "values": {"mean_charges_e": {"Tl": 0.63, "Dy": 1.89, "In": 0.66, "I": -0.64}, "mean_basin_volumes_Å3": {"Tl": 35.0, "Dy": 17.3, "In": 31.4, "I": 52.1}}, "structure": {"cell": {"a": 8.581, "c": 20.828}, "sites": [["Tl", "3a", 0, 0, 0], ["Tl", "3a", 0, 0, 0.4792], ["Dy", "3a", 0, 0, 0.6906], ["In", "3a", 0, 0, 0.201], ["I", "9b", 0.0207, 0.4017, 0.4373], ["I", "9b", 0.059, 0.6808, 0.2693]], "relaxed_in": "r²SCAN+rVV10", "starting_structure": "a calculated one from the Alexandria database"}, "ground_state": {"method": "r²SCAN+rVV10", "program": "our DFT code", "energy_above_hull_meV_per_atom": 48, "magnetic_order_without_4f_moments": "none"}, "notes_on_the_results": {"notes": ["The basins leave out 3% of the cell, where the density is under 0.001 electrons per bohr³.", "The remaining notes are on the crystal's structure and ground state.", "The ground state's band edges weren't searched for again with spin–orbit coupling, so its gap with that may be too wide."]}, "run_times": {"this_property": ["Our DFT code, r²SCAN+rVV10 single point with Bader charges (10 atoms, 98 k-points): 30 s on 4 vCPUs (AMD EPYC)."]}}